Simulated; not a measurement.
{"formula": "Ba8IrO2", "space_group": "C2/m", "property": "Mössbauer parameters", "of": {"nucleus": "193Ir"}, "method": {"name": "r²SCAN+rVV10", "program": "dft", "known_error": "In our tests its isomer shifts missed 7 measured ones by 0.12 mm/s on average, of a range of 2.5, but none was in an alloy."}, "notes": ["The parameters are for atoms at rest. They are calculated with harder PAW data than usual. Velocities are for the γ ray of 73 keV.", "The hyperfine field rests on the calculated magnetic order, leaves out its orbital and dipolar parts, which can be as large, and isn't given as a value. It has hardly been tested at this nucleus, and may be several times off.", "The isomer shift is against Ir metal, from the density at the nucleus by a straight line that is fitted to the measured shifts of 7 sites. So few sites make the known error itself unsure, and five of them are complex ions, which we calculated in salts of our own choice. We have compared this nucleus's splitting with measurement in only one oxide, where they agreed.", "Spin–orbit coupling is left out, which can move the gradients at and beside Ir. In our tests it moved some heavy elements' by next to nothing, and Bi's in Bi₂Se₃ by over half.", "The line was fitted to shifts from −2.26 to +0.26 mm/s, so one outside that range may be further off.", "The remaining notes are on the crystal's structure and ground state.", "r²SCAN+rVV10 can give a metal moments that are too large, or that the real one lacks, and can choose the wrong order."], "caution": "Some of these results are doubtful; see the notes after them.", "values": {"sites": {"Ir": {"isomer_shift_mm_per_s": 3.27, "quadrupole_splitting_mm_per_s": null, "contact_hyperfine_field_T": null}}}, "structure": {"cell": {"a": 14.256, "b": 10.226, "c": 7.285, "beta": 90.82}, "sites": [["Ba", "4i", 0.1667, 0, 0.2915], ["Ba", "4i", 0.3608, 0, 0.7252], ["Ba", "8j", 0.1074, 0.1903, 0.7742], ["Ir", "2a", 0, 0, 0], ["O", "4i", 0.1978, 0, 0.6366]], "relaxed_in": "r²SCAN+rVV10", "starting_structure": "a calculated one from the Alexandria database"}, "ground_state": {"method": "r²SCAN+rVV10", "program": "dft", "energy_above_hull_meV_per_atom": 54, "magnetic_order": "ferromagnetic", "kind_of_order_is_decided_in_this_method": false}, "notes_on_the_results": {"notes": ["At Ir the quadrupole splitting comes out as 1.04 mm/s in size. That isn't given as a value, since a coarser mesh of k-points changes it by 0.89 mm/s.", "At Ir the calculation gives a contact hyperfine field of +1.5 T, counted as positive along the crystal's net spin moment."]}, "run_times": {"this_property": ["r²SCAN+rVV10 single point with electric field gradients, 2 runs (11 atoms, spin-polarised, 800 eV cutoff): 9.7 min (384 k-points) and 13 min (192 k-points) on 32 vCPUs.", "r²SCAN+rVV10 single point with electric field gradients, with its SCF unconverged (11 atoms, 192 k-points, spin-polarised, 800 eV cutoff): 7.8 min on 16 vCPUs (AMD EPYC).", "Together these used 14 vCPU-hours."]}}